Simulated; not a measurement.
{"material": "amorphous Hf₀.₈Ti₀.₂O₁.₂₂N₀.₅₂ on 4H-SiC", "family": "amorphous insulators on GaN and silicon carbide", "design": {"channel": "4H-SiC", "host": "Hf", "guest": "Ti", "share": 0.2, "nitrogen": 0.3}, "what": "one periodic stack of amorphous Hf₀.₈Ti₀.₂O₁.₂₂N₀.₅₂ and 4H-SiC(0001), with two interfaces", "formula": "Hf29Ti7C120H24N22O51Si120", "method": "Quenched from the melt with the learned potential PET-MAD, and partly relaxed in r²SCAN with the channel's inner planes held. The barriers use this stack's line-up, HSE06 edges for the channel, and dielectric-dependent PBE0 edges for the vibrating glass. The channel is two mirrored halves, whose backs are capped with hydrogen and face each other across a gap.", "check_against_measurements": {"summary": "Barriers for holes were compared with 18 photoemission values from three groups, mostly of simple oxides on GaN. A change of insulator within one group's values was 0.63 eV off, against 1.03 eV for predicting no change, but among the metal oxides alone it was hardly better than predicting no change. Barriers for electrons failed the same check (1.6 eV off, no better than no change), and oxynitrides, the interface's own dipole and the other properties are unchecked.", "properties": {"barrier for holes": {"bar": "missed, with an error in a change of 0.63 eV, where 0.5 was allowed and predicting no change gives 1.03", "least_change_taken_as_resolved": "0.65 eV"}}, "failed": {"barrier for electrons": "an error in a change of 1.63 eV, against a bar of 0.50 and 1.60 for predicting no change"}}, "known_limit": "Against 12 measured cases on GaN and SiC, ten of this method's conduction edges were within about 0.8 eV, as often high as low. MgO's was about 3 eV too low, and that of an oxide of Al and Ti 1.5 eV too high. So a change in the barrier for electrons between insulators was no better than predicting none.", "caveats": ["By our own rule, a cell is partly crystallised if its cations' strongest Bragg peak is over half a perfect crystal's. Glassy ones have 0.15 to 0.4 of it, and some lie between.", "The hybrid's gaps of these glasses can miss those of real films by about 2 eV either way. Silica's is 9.9 eV against a measured 8.9 (Afanas'ev and Stesmans, 2000), and MgO's barriers on GaN are 2.3 eV for holes and 0.1 for electrons, against a measured 1.2 and 2.8 (Supardan and colleagues, 2019)."], "against_photoemission": "This very pair wasn't compared. In the check's HfO₂ on 4H-SiC, the insulator's conduction edge over the channel's valence edge is 0.23 eV above one group's measured value, and the barrier for holes is 0.57 eV above one group's measured value. Nitrogen moves the valence edge, and this design may miss by another amount.", "quench_ps": 13.8, "partly_crystallised": false, "strongest_bragg_peak_of_the_cations": 0.365, "barriers_ev": {"electrons": -0.138, "holes": 0.993}, "r2scan_gap_at_one_k_point_ev": 1.903, "largest_force_left_ev_angstrom": 0.325, "structure_from_learned_potential": {"lattice_angstrom": [[9.228, 5.328, 0.0], [-9.228, 5.328, 0.0], [0.0, 0.0, 43.748]], "sites_fractional": [["Si", 0.9946, 0.5018, 0.6289], ["Si", 0.1661, 0.8321, 0.6251], ["Si", 0.9962, 0.9986, 0.6267], ["Si", 0.1642, 0.336, 0.6268], ["Si", 0.3321, 0.6698, 0.6275], ["Si", 0.3286, 0.1645, 0.6257], ["Si", 0.4924, 0.4967, 0.6274], ["Si", 0.6629, 0.8327, 0.6266], ["Si", 0.5011, 0.001, 0.6259], ["Si", 0.6594, 0.3327, 0.6267], ["Si", 0.8314, 0.6662, 0.6261], ["Si", 0.8287, 0.1682, 0.6271], ["C", 0.1632, 0.6637, 0.6124], ["C", 0.3332, 0.9997, 0.6116], ["C", 0.1617, 0.1668, 0.6124], ["C", 0.331, 0.5022, 0.6125], ["C", 0.4975, 0.8331, 0.6119], ["C", 0.4951, 0.3334, 0.612], ["C", 0.6625, 0.6641, 0.613], ["C", 0.8309, 0.0013, 0.6129], ["C", 0.6648, 0.1689, 0.6119], ["C", 0.8295, 0.499, 0.6127], ["C", 0.9979, 0.8333, 0.6119], ["C", 0.9962, 0.335, 0.6133], ["Si", 0.1659, 0.6654, 0.5692], ["Si", 0.3336, 0.9999, 0.5687], ["Si", 0.1654, 0.1667, 0.5691], ["Si", 0.3332, 0.5006, 0.5692], ["Si", 0.4992, 0.833, 0.5689], ["Si", 0.4993, 0.3338, 0.5689], ["Si", 0.6655, 0.6657, 0.5693], ["Si", 0.8331, 0.0006, 0.5692], ["Si", 0.6665, 0.1672, 0.5689], ["Si", 0.833, 0.4997, 0.5692], ["Si", 0.9996, 0.8334, 0.5688], ["Si", 0.9993, 0.3339, 0.5695], ["C", 0.1667, 0.5, 0.5546], ["C", 0.3333, 0.8333, 0.5546], ["C", 0.1667, 1.0, 0.5546], ["C", 0.3333, 0.3333, 0.5546], ["C", 0.5, 0.6667, 0.5546], ["C", 0.5, 0.1667, 0.5546], ["C", 0.6667, 0.5, 0.5546], ["C", 0.8333, 0.8333, 0.5546], ["C", 0.6667, 1.0, 0.5546], ["C", 0.8333, 0.3333, 0.5546], ["C", 0.0, 0.6667, 0.5546], ["C", 0.0, 0.1667, 0.5546], ["Si", 0.1667, 0.5, 0.5113], ["Si", 0.3333, 0.8333, 0.5113], ["Si", 0.1667, 1.0, 0.5113], ["Si", 0.3333, 0.3333, 0.5113], ["Si", 0.5, 0.6667, 0.5113], ["Si", 0.5, 0.1667, 0.5113], ["Si", 0.6667, 0.5, 0.5113], ["Si", 0.8333, 0.8333, 0.5113], ["Si", 0.6667, 1.0, 0.5113], ["Si", 0.8333, 0.3333, 0.5113], ["Si", 0.0, 0.6667, 0.5113], ["Si", 0.0, 0.1667, 0.5113], ["C", 0.1667, 0.6667, 0.4969], ["C", 0.3333, 0.0, 0.4969], ["C", 0.1667, 0.1667, 0.4969], ["C", 0.3333, 0.5, 0.4969], ["C", 0.5, 0.8333, 0.4969], ["C", 0.5, 0.3333, 0.4969], ["C", 0.6667, 0.6667, 0.4969], ["C", 0.8333, 0.0, 0.4969], ["C", 0.6667, 0.1667, 0.4969], ["C", 0.8333, 0.5, 0.4969], ["C", 0.0, 0.8333, 0.4969], ["C", 0.0, 0.3333, 0.4969], ["Si", 0.1667, 0.6667, 0.4537], ["Si", 0.3333, 0.0, 0.4537], ["Si", 0.1667, 0.1667, 0.4537], ["Si", 0.3333, 0.5, 0.4537], ["Si", 0.5, 0.8333, 0.4537], ["Si", 0.5, 0.3333, 0.4537], ["Si", 0.6667, 0.6667, 0.4537], ["Si", 0.8333, 0.0, 0.4537], ["Si", 0.6667, 0.1667, 0.4537], ["Si", 0.8333, 0.5, 0.4537], ["Si", 0.0, 0.8333, 0.4537], ["Si", 0.0, 0.3333, 0.4537], ["C", 1.0, 0.5, 0.4395], ["C", 0.1667, 0.8333, 0.4395], ["C", 0.0, 0.0, 0.4395], ["C", 0.1667, 0.3333, 0.4395], ["C", 0.3333, 0.6667, 0.4395], ["C", 0.3333, 0.1667, 0.4395], ["C", 0.5, 0.5, 0.4395], ["C", 0.6667, 0.8333, 0.4395], ["C", 0.5, 1.0, 0.4395], ["C", 0.6667, 0.3333, 0.4395], ["C", 0.8333, 0.6667, 0.4395], ["C", 0.8333, 0.1667, 0.4395], ["Si", 1.0, 0.5, 0.3962], ["Si", 0.1667, 0.8333, 0.3962], ["Si", 0.0, 0.0, 0.3962], ["Si", 0.1667, 0.3333, 0.3962], ["Si", 0.3333, 0.6667, 0.3962], ["Si", 0.3333, 0.1667, 0.3962], ["Si", 0.5, 0.5, 0.3962], ["Si", 0.6667, 0.8333, 0.3962], ["Si", 0.5, 1.0, 0.3962], ["Si", 0.6667, 0.3333, 0.3962], ["Si", 0.8333, 0.6667, 0.3962], ["Si", 0.8333, 0.1667, 0.3962], ["C", 0.1667, 0.6667, 0.3818], ["C", 0.3333, 0.0, 0.3818], ["C", 0.1667, 0.1667, 0.3818], ["C", 0.3333, 0.5, 0.3818], ["C", 0.5, 0.8333, 0.3818], ["C", 0.5, 0.3333, 0.3818], ["C", 0.6667, 0.6667, 0.3818], ["C", 0.8333, 0.0, 0.3818], ["C", 0.6667, 0.1667, 0.3818], ["C", 0.8333, 0.5, 0.3818], ["C", 0.0, 0.8333, 0.3818], ["C", 0.0, 0.3333, 0.3818], ["H", 0.1667, 0.6667, 0.3573], ["H", 0.3333, 0.0, 0.3573], ["H", 0.1667, 0.1667, 0.3573], ["H", 0.3333, 0.5, 0.3573], ["H", 0.5, 0.8333, 0.3573], ["H", 0.5, 0.3333, 0.3573], ["H", 0.6667, 0.6667, 0.3573], ["H", 0.8333, 0.0, 0.3573], ["H", 0.6667, 0.1667, 0.3573], ["H", 0.8333, 0.5, 0.3573], ["H", 0.0, 0.8333, 0.3573], ["H", 0.0, 0.3333, 0.3573], ["Si", 0.9981, 0.5026, 0.9992], ["Si", 0.1699, 0.8369, 0.9987], ["Si", 0.0034, 0.0016, 0.0005], ["Si", 0.1682, 0.3359, 0.0003], ["Si", 0.3335, 0.6681, 0.9992], ["Si", 0.3324, 0.1652, 0.9991], ["Si", 0.5005, 0.5021, 0.9996], ["Si", 0.6694, 0.8362, 0.0012], ["Si", 0.4991, 0.0037, 0.9996], ["Si", 0.669, 0.3369, 0.9982], ["Si", 0.8338, 0.6672, 0.9987], ["Si", 0.8339, 0.17, 0.0003], ["C", 0.167, 0.6683, 0.0129], ["C", 0.3336, 0.0012, 0.0146], ["C", 0.1688, 0.169, 0.0141], ["C", 0.3347, 0.5025, 0.0142], ["C", 0.5007, 0.836, 0.0135], ["C", 0.5005, 0.3343, 0.0125], ["C", 0.668, 0.6684, 0.014], ["C", 0.8352, 0.0026, 0.0144], ["C", 0.6666, 0.1695, 0.0138], ["C", 0.8328, 0.5014, 0.0139], ["C", 0.0013, 0.8332, 0.0134], ["C", 0.0007, 0.3366, 0.0142], ["Si", 0.1666, 0.6669, 0.057], ["Si", 0.3333, 0.0002, 0.0575], ["Si", 0.1673, 0.1671, 0.0575], ["Si", 0.3336, 0.5005, 0.0575], ["Si", 0.4999, 0.8338, 0.0573], ["Si", 0.5002, 0.3333, 0.0568], ["Si", 0.667, 0.6668, 0.0574], ["Si", 0.8336, 0.0005, 0.0577], ["Si", 0.6665, 0.1675, 0.0573], ["Si", 0.8331, 0.5, 0.0572], ["Si", 0.0003, 0.833, 0.0571], ["Si", 0.0, 0.3341, 0.0574], ["C", 0.1667, 0.5, 0.0718], ["C", 0.3333, 0.8333, 0.0718], ["C", 0.1667, 1.0, 0.0718], ["C", 0.3333, 0.3333, 0.0718], ["C", 0.5, 0.6667, 0.0718], ["C", 0.5, 0.1667, 0.0718], ["C", 0.6667, 0.5, 0.0718], ["C", 0.8333, 0.8333, 0.0718], ["C", 0.6667, 1.0, 0.0718], ["C", 0.8333, 0.3333, 0.0718], ["C", 0.0, 0.6667, 0.0718], ["C", 0.0, 0.1667, 0.0718], ["Si", 0.1667, 0.5, 0.1151], ["Si", 0.3333, 0.8333, 0.1151], ["Si", 0.1667, 1.0, 0.1151], ["Si", 0.3333, 0.3333, 0.1151], ["Si", 0.5, 0.6667, 0.1151], ["Si", 0.5, 0.1667, 0.1151], ["Si", 0.6667, 0.5, 0.1151], ["Si", 0.8333, 0.8333, 0.1151], ["Si", 0.6667, 1.0, 0.1151], ["Si", 0.8333, 0.3333, 0.1151], ["Si", 0.0, 0.6667, 0.1151], ["Si", 0.0, 0.1667, 0.1151], ["C", 0.1667, 0.6667, 0.1295], ["C", 0.3333, 0.0, 0.1295], ["C", 0.1667, 0.1667, 0.1295], ["C", 0.3333, 0.5, 0.1295], ["C", 0.5, 0.8333, 0.1295], ["C", 0.5, 0.3333, 0.1295], ["C", 0.6667, 0.6667, 0.1295], ["C", 0.8333, 0.0, 0.1295], ["C", 0.6667, 0.1667, 0.1295], ["C", 0.8333, 0.5, 0.1295], ["C", 0.0, 0.8333, 0.1295], ["C", 0.0, 0.3333, 0.1295], ["Si", 0.1667, 0.6667, 0.1727], ["Si", 0.3333, 0.0, 0.1727], ["Si", 0.1667, 0.1667, 0.1727], ["Si", 0.3333, 0.5, 0.1727], ["Si", 0.5, 0.8333, 0.1727], ["Si", 0.5, 0.3333, 0.1727], ["Si", 0.6667, 0.6667, 0.1727], ["Si", 0.8333, 0.0, 0.1727], ["Si", 0.6667, 0.1667, 0.1727], ["Si", 0.8333, 0.5, 0.1727], ["Si", 0.0, 0.8333, 0.1727], ["Si", 0.0, 0.3333, 0.1727], ["C", 1.0, 0.5, 0.1869], ["C", 0.1667, 0.8333, 0.1869], ["C", 0.0, 0.0, 0.1869], ["C", 0.1667, 0.3333, 0.1869], ["C", 0.3333, 0.6667, 0.1869], ["C", 0.3333, 0.1667, 0.1869], ["C", 0.5, 0.5, 0.1869], ["C", 0.6667, 0.8333, 0.1869], ["C", 0.5, 1.0, 0.1869], ["C", 0.6667, 0.3333, 0.1869], ["C", 0.8333, 0.6667, 0.1869], ["C", 0.8333, 0.1667, 0.1869], ["Si", 1.0, 0.5, 0.2302], ["Si", 0.1667, 0.8333, 0.2302], ["Si", 0.0, 0.0, 0.2302], ["Si", 0.1667, 0.3333, 0.2302], ["Si", 0.3333, 0.6667, 0.2302], ["Si", 0.3333, 0.1667, 0.2302], ["Si", 0.5, 0.5, 0.2302], ["Si", 0.6667, 0.8333, 0.2302], ["Si", 0.5, 1.0, 0.2302], ["Si", 0.6667, 0.3333, 0.2302], ["Si", 0.8333, 0.6667, 0.2302], ["Si", 0.8333, 0.1667, 0.2302], ["C", 0.1667, 0.6667, 0.2446], ["C", 0.3333, 0.0, 0.2446], ["C", 0.1667, 0.1667, 0.2446], ["C", 0.3333, 0.5, 0.2446], ["C", 0.5, 0.8333, 0.2446], ["C", 0.5, 0.3333, 0.2446], ["C", 0.6667, 0.6667, 0.2446], ["C", 0.8333, 0.0, 0.2446], ["C", 0.6667, 0.1667, 0.2446], ["C", 0.8333, 0.5, 0.2446], ["C", 0.0, 0.8333, 0.2446], ["C", 0.0, 0.3333, 0.2446], ["H", 0.1667, 0.6667, 0.2691], ["H", 0.3333, 0.0, 0.2691], ["H", 0.1667, 0.1667, 0.2691], ["H", 0.3333, 0.5, 0.2691], ["H", 0.5, 0.8333, 0.2691], ["H", 0.5, 0.3333, 0.2691], ["H", 0.6667, 0.6667, 0.2691], ["H", 0.8333, 0.0, 0.2691], ["H", 0.6667, 0.1667, 0.2691], ["H", 0.8333, 0.5, 0.2691], ["H", 0.0, 0.8333, 0.2691], ["H", 0.0, 0.3333, 0.2691], ["O", 0.5702, 0.4491, 0.7686], ["Hf", 0.7671, 0.9795, 0.873], ["O", 0.8327, 0.8638, 0.9024], ["O", 0.6789, 0.3405, 0.96], ["O", 0.796, 0.6811, 0.841], ["N", 0.6654, 0.8346, 0.6652], ["Hf", 0.602, 0.6406, 0.7538], ["O", 0.1292, 0.3186, 0.8418], ["O", 0.4721, 0.4776, 0.8375], ["N", 0.9556, 0.174, 0.904], ["Hf", 0.2364, 0.891, 0.8117], ["O", 0.8321, 0.6647, 0.6642], ["N", 0.6425, 0.3305, 0.6664], ["Hf", 0.8913, 0.5733, 0.825], ["O", 0.1594, 0.4899, 0.7828], ["O", 0.1654, 0.3422, 0.963], ["N", 0.7134, 0.8822, 0.728], ["O", 0.9912, 0.8869, 0.7206], ["O", 0.4973, 0.1639, 0.7812], ["Hf", 0.0108, 0.7617, 0.7531], ["Ti", 0.6488, 0.1745, 0.6919], ["O", 0.6019, 0.3134, 0.7215], ["Ti", 0.4888, 0.8217, 0.815], ["Hf", 0.794, 0.4952, 0.6951], ["Hf", 0.1726, 0.1815, 0.7515], ["N", 0.9857, 0.5101, 0.6698], ["O", 0.7666, 0.2154, 0.7716], ["Hf", 0.0196, 0.3508, 0.9373], ["O", 0.6857, 0.5448, 0.8961], ["O", 0.1878, 0.8529, 0.9611], ["O", 0.162, 0.5085, 0.7152], ["O", 0.2998, 0.66, 0.8402], ["N", 0.7365, 0.4025, 0.8025], ["Hf", 0.8571, 0.0101, 0.9376], ["N", 0.4533, 0.6479, 0.7861], ["N", 0.4563, 0.9647, 0.8343], ["O", 0.1745, 0.9633, 0.7739], ["O", 0.3448, 0.6705, 0.9614], ["Hf", 0.8046, 0.8185, 0.6943], ["O", 0.8268, 0.346, 0.9101], ["O", 0.4952, 0.016, 0.9618], ["N", 0.3158, 0.1542, 0.6642], ["O", 0.3242, 0.1453, 0.9615], ["Hf", 0.1112, 0.1357, 0.8227], ["Hf", 0.3818, 0.0038, 0.7487], ["O", 0.4397, 0.6631, 0.7237], ["Hf", 0.818, 0.5306, 0.9264], ["O", 0.0433, 0.698, 0.7948], ["Hf", 0.5029, 0.6708, 0.9389], ["Hf", 0.4896, 0.3232, 0.8103], ["O", 0.8186, 0.31, 0.714], ["O", 0.8279, 0.6553, 0.9614], ["O", 0.6921, 0.6123, 0.7129], ["Ti", 0.1657, 0.6782, 0.6879], ["Hf", 0.8026, 0.8546, 0.8131], ["O", 0.5028, 0.5159, 0.9619], ["Hf", 0.4347, 0.2998, 0.6964], ["Hf", 0.6577, 0.1634, 0.9324], ["N", 0.2683, 0.0868, 0.8332], ["Hf", 0.2853, 0.6507, 0.756], ["N", 0.1915, 0.7789, 0.7273], ["Hf", 0.6514, 0.1646, 0.8169], ["Hf", 0.5351, 0.8507, 0.6967], ["O", 0.32, 0.3723, 0.7218], ["Hf", 0.0095, 0.8678, 0.8815], ["Ti", 0.304, 0.003, 0.9353], ["O", 0.9914, 0.9812, 0.6651], ["O", 0.9883, 0.499, 0.9611], ["O", 0.8013, 0.7395, 0.7754], ["N", 0.2925, 0.1161, 0.7249], ["O", 0.9845, 0.4986, 0.8521], ["O", 0.6792, 0.9522, 0.7951], ["O", 0.8712, 0.5435, 0.7416], ["N", 0.337, 0.6801, 0.6683], ["N", 0.1704, 0.8263, 0.6641], ["Hf", 0.1648, 0.9822, 0.6892], ["O", 0.1074, 0.7904, 0.8499], ["O", 0.9933, 0.6816, 0.9017], ["Ti", 0.6011, 0.6106, 0.8671], ["O", 0.3183, 0.8613, 0.8965], ["O", 0.2774, 0.2937, 0.7908], ["N", 0.8341, 0.171, 0.9608], ["O", 0.5248, 0.0069, 0.6633], ["Ti", 0.7187, 0.3614, 0.7602], ["Hf", 0.8167, 0.0626, 0.7569], ["N", 0.5609, 0.2462, 0.8456], ["N", 0.3586, 0.8427, 0.7804], ["O", 0.0017, 0.0012, 0.9633], ["O", 0.8237, 0.179, 0.6654], ["O", 0.673, 0.8366, 0.9622], ["N", 0.946, 0.9768, 0.8479], ["O", 0.0053, 0.1899, 0.7284], ["O", 0.1904, 0.0121, 0.9014], ["O", 0.6637, 0.9905, 0.9111], ["O", 0.797, 0.1593, 0.848], ["Hf", 0.9975, 0.3243, 0.6946], ["O", 0.1262, 0.4856, 0.9002], ["Ti", 0.3154, 0.5008, 0.6899], ["Hf", 0.9784, 0.3192, 0.8705], ["Hf", 0.1786, 0.6773, 0.8784], ["N", 0.5493, 0.0285, 0.7212], ["N", 0.9779, 0.0607, 0.7837], ["O", 0.4812, 0.1409, 0.9107], ["O", 0.4843, 0.6302, 0.895], ["Hf", 0.3989, 0.0711, 0.8675], ["Hf", 0.292, 0.496, 0.815], ["N", 0.1658, 0.3534, 0.666], ["O", 0.4656, 0.4794, 0.666], ["N", 0.634, 0.8031, 0.8455]]}, "structure_after_r2scan": {"lattice_angstrom": [[9.228, 5.328, 0.0], [-9.228, 5.328, 0.0], [0.0, 0.0, 43.748]], "sites_fractional": [["Si", 0.9963, 0.5022, 0.6288], ["Si", 0.1678, 0.8331, 0.6258], ["Si", 0.9981, 0.9983, 0.6268], ["Si", 0.1662, 0.3354, 0.6267], ["Si", 0.3347, 0.6709, 0.6271], ["Si", 0.3303, 0.1641, 0.6265], ["Si", 0.4947, 0.4965, 0.6267], ["Si", 0.6646, 0.8322, 0.6263], ["Si", 0.5033, 0.0006, 0.6257], ["Si", 0.6604, 0.332, 0.6266], ["Si", 0.8325, 0.6653, 0.6253], ["Si", 0.8303, 0.1674, 0.6267], ["C", 0.1649, 0.6647, 0.6126], ["C", 0.3349, 0.9999, 0.612], ["C", 0.1637, 0.1661, 0.6126], ["C", 0.3328, 0.5024, 0.6123], ["C", 0.4995, 0.8334, 0.6115], ["C", 0.4959, 0.3323, 0.6119], ["C", 0.664, 0.6639, 0.6126], ["C", 0.8328, 0.0011, 0.6128], ["C", 0.6664, 0.1686, 0.6117], ["C", 0.8306, 0.4983, 0.6124], ["C", 0.9994, 0.8333, 0.6119], ["C", 0.9978, 0.3349, 0.6133], ["Si", 0.1662, 0.6657, 0.5692], ["Si", 0.3338, 0.9999, 0.5689], ["Si", 0.1658, 0.1665, 0.5692], ["Si", 0.3334, 0.5008, 0.569], ["Si", 0.4995, 0.8329, 0.5687], ["Si", 0.4993, 0.3332, 0.5689], ["Si", 0.6656, 0.6656, 0.5691], ["Si", 0.8335, 0.0005, 0.5692], ["Si", 0.6667, 0.1672, 0.5688], ["Si", 0.833, 0.4992, 0.5691], ["Si", 0.0, 0.8335, 0.5688], ["Si", 0.9995, 0.3339, 0.5695], ["C", 0.1667, 0.5, 0.5546], ["C", 0.3333, 0.8333, 0.5546], ["C", 0.1667, 1.0, 0.5546], ["C", 0.3333, 0.3333, 0.5546], ["C", 0.5, 0.6667, 0.5546], ["C", 0.5, 0.1667, 0.5546], ["C", 0.6667, 0.5, 0.5546], ["C", 0.8333, 0.8333, 0.5546], ["C", 0.6667, 1.0, 0.5546], ["C", 0.8333, 0.3333, 0.5546], ["C", 0.0, 0.6667, 0.5546], ["C", 0.0, 0.1667, 0.5546], ["Si", 0.1667, 0.5, 0.5113], ["Si", 0.3333, 0.8333, 0.5113], ["Si", 0.1667, 1.0, 0.5113], ["Si", 0.3333, 0.3333, 0.5113], ["Si", 0.5, 0.6667, 0.5113], ["Si", 0.5, 0.1667, 0.5113], ["Si", 0.6667, 0.5, 0.5113], ["Si", 0.8333, 0.8333, 0.5113], ["Si", 0.6667, 1.0, 0.5113], ["Si", 0.8333, 0.3333, 0.5113], ["Si", 0.0, 0.6667, 0.5113], ["Si", 0.0, 0.1667, 0.5113], ["C", 0.1667, 0.6667, 0.4969], ["C", 0.3333, 0.0, 0.4969], ["C", 0.1667, 0.1667, 0.4969], ["C", 0.3333, 0.5, 0.4969], ["C", 0.5, 0.8333, 0.4969], ["C", 0.5, 0.3333, 0.4969], ["C", 0.6667, 0.6667, 0.4969], ["C", 0.8333, 0.0, 0.4969], ["C", 0.6667, 0.1667, 0.4969], ["C", 0.8333, 0.5, 0.4969], ["C", 0.0, 0.8333, 0.4969], ["C", 0.0, 0.3333, 0.4969], ["Si", 0.1667, 0.6667, 0.4537], ["Si", 0.3333, 0.0, 0.4537], ["Si", 0.1667, 0.1667, 0.4537], ["Si", 0.3333, 0.5, 0.4537], ["Si", 0.5, 0.8333, 0.4537], ["Si", 0.5, 0.3333, 0.4537], ["Si", 0.6667, 0.6667, 0.4537], ["Si", 0.8333, 0.0, 0.4537], ["Si", 0.6667, 0.1667, 0.4537], ["Si", 0.8333, 0.5, 0.4537], ["Si", 0.0, 0.8333, 0.4537], ["Si", 0.0, 0.3333, 0.4537], ["C", 1.0, 0.5, 0.4395], ["C", 0.1667, 0.8333, 0.4395], ["C", 0.0, 0.0, 0.4395], ["C", 0.1667, 0.3333, 0.4395], ["C", 0.3333, 0.6667, 0.4395], ["C", 0.3333, 0.1667, 0.4395], ["C", 0.5, 0.5, 0.4395], ["C", 0.6667, 0.8333, 0.4395], ["C", 0.5, 1.0, 0.4395], ["C", 0.6667, 0.3333, 0.4395], ["C", 0.8333, 0.6667, 0.4395], ["C", 0.8333, 0.1667, 0.4395], ["Si", 1.0, 0.5, 0.3962], ["Si", 0.1667, 0.8333, 0.3962], ["Si", 0.0, 0.0, 0.3962], ["Si", 0.1667, 0.3333, 0.3962], ["Si", 0.3333, 0.6667, 0.3962], ["Si", 0.3333, 0.1667, 0.3962], ["Si", 0.5, 0.5, 0.3962], ["Si", 0.6667, 0.8333, 0.3962], ["Si", 0.5, 1.0, 0.3962], ["Si", 0.6667, 0.3333, 0.3962], ["Si", 0.8333, 0.6667, 0.3962], ["Si", 0.8333, 0.1667, 0.3962], ["C", 0.1667, 0.6667, 0.3818], ["C", 0.3333, 0.0, 0.3818], ["C", 0.1667, 0.1667, 0.3818], ["C", 0.3333, 0.5, 0.3818], ["C", 0.5, 0.8333, 0.3818], ["C", 0.5, 0.3333, 0.3818], ["C", 0.6667, 0.6667, 0.3818], ["C", 0.8333, 0.0, 0.3818], ["C", 0.6667, 0.1667, 0.3818], ["C", 0.8333, 0.5, 0.3818], ["C", 0.0, 0.8333, 0.3818], ["C", 0.0, 0.3333, 0.3818], ["H", 0.1667, 0.6667, 0.3573], ["H", 0.3333, 0.0, 0.3573], ["H", 0.1667, 0.1667, 0.3573], ["H", 0.3333, 0.5, 0.3573], ["H", 0.5, 0.8333, 0.3573], ["H", 0.5, 0.3333, 0.3573], ["H", 0.6667, 0.6667, 0.3573], ["H", 0.8333, 0.0, 0.3573], ["H", 0.6667, 0.1667, 0.3573], ["H", 0.8333, 0.5, 0.3573], ["H", 0.0, 0.8333, 0.3573], ["H", 0.0, 0.3333, 0.3573], ["Si", 0.9997, 0.5006, 0.9991], ["Si", 0.1716, 0.8364, 0.9993], ["Si", 0.0047, 0.0001, 0.0012], ["Si", 0.1681, 0.3346, 0.0003], ["Si", 0.3352, 0.6669, 0.9992], ["Si", 0.334, 0.1668, 0.0006], ["Si", 0.5014, 0.501, 0.0], ["Si", 0.6703, 0.8339, 0.0012], ["Si", 0.5003, 0.0028, 0.0004], ["Si", 0.6698, 0.3346, 0.9985], ["Si", 0.8351, 0.6655, 0.9989], ["Si", 0.8352, 0.1663, 0.9999], ["C", 0.1683, 0.6671, 0.0129], ["C", 0.3349, 0.0013, 0.0152], ["C", 0.1691, 0.1686, 0.0147], ["C", 0.3351, 0.5011, 0.0143], ["C", 0.5019, 0.8348, 0.0136], ["C", 0.5025, 0.3345, 0.0131], ["C", 0.6691, 0.6669, 0.0142], ["C", 0.8359, 0.0001, 0.0147], ["C", 0.6686, 0.168, 0.014], ["C", 0.8343, 0.5, 0.0139], ["C", 0.0023, 0.8318, 0.0138], ["C", 0.0009, 0.3347, 0.0142], ["Si", 0.1668, 0.6665, 0.0569], ["Si", 0.3333, 0.0001, 0.0578], ["Si", 0.1671, 0.1671, 0.0577], ["Si", 0.3335, 0.5002, 0.0574], ["Si", 0.5001, 0.8335, 0.0573], ["Si", 0.5006, 0.3335, 0.0571], ["Si", 0.6673, 0.6666, 0.0574], ["Si", 0.8335, 1.0, 0.0577], ["Si", 0.6671, 0.1673, 0.0573], ["Si", 0.8334, 0.4997, 0.0571], ["Si", 0.0003, 0.8325, 0.0572], ["Si", 0.9997, 0.3336, 0.0573], ["C", 0.1667, 0.5, 0.0718], ["C", 0.3333, 0.8333, 0.0718], ["C", 0.1667, 1.0, 0.0718], ["C", 0.3333, 0.3333, 0.0718], ["C", 0.5, 0.6667, 0.0718], ["C", 0.5, 0.1667, 0.0718], ["C", 0.6667, 0.5, 0.0718], ["C", 0.8333, 0.8333, 0.0718], ["C", 0.6667, 1.0, 0.0718], ["C", 0.8333, 0.3333, 0.0718], ["C", 0.0, 0.6667, 0.0718], ["C", 0.0, 0.1667, 0.0718], ["Si", 0.1667, 0.5, 0.1151], ["Si", 0.3333, 0.8333, 0.1151], ["Si", 0.1667, 1.0, 0.1151], ["Si", 0.3333, 0.3333, 0.1151], ["Si", 0.5, 0.6667, 0.1151], ["Si", 0.5, 0.1667, 0.1151], ["Si", 0.6667, 0.5, 0.1151], ["Si", 0.8333, 0.8333, 0.1151], ["Si", 0.6667, 1.0, 0.1151], ["Si", 0.8333, 0.3333, 0.1151], ["Si", 0.0, 0.6667, 0.1151], ["Si", 0.0, 0.1667, 0.1151], ["C", 0.1667, 0.6667, 0.1295], ["C", 0.3333, 0.0, 0.1295], ["C", 0.1667, 0.1667, 0.1295], ["C", 0.3333, 0.5, 0.1295], ["C", 0.5, 0.8333, 0.1295], ["C", 0.5, 0.3333, 0.1295], ["C", 0.6667, 0.6667, 0.1295], ["C", 0.8333, 0.0, 0.1295], ["C", 0.6667, 0.1667, 0.1295], ["C", 0.8333, 0.5, 0.1295], ["C", 0.0, 0.8333, 0.1295], ["C", 0.0, 0.3333, 0.1295], ["Si", 0.1667, 0.6667, 0.1727], ["Si", 0.3333, 0.0, 0.1727], ["Si", 0.1667, 0.1667, 0.1727], ["Si", 0.3333, 0.5, 0.1727], ["Si", 0.5, 0.8333, 0.1727], ["Si", 0.5, 0.3333, 0.1727], ["Si", 0.6667, 0.6667, 0.1727], ["Si", 0.8333, 0.0, 0.1727], ["Si", 0.6667, 0.1667, 0.1727], ["Si", 0.8333, 0.5, 0.1727], ["Si", 0.0, 0.8333, 0.1727], ["Si", 0.0, 0.3333, 0.1727], ["C", 1.0, 0.5, 0.1869], ["C", 0.1667, 0.8333, 0.1869], ["C", 0.0, 0.0, 0.1869], ["C", 0.1667, 0.3333, 0.1869], ["C", 0.3333, 0.6667, 0.1869], ["C", 0.3333, 0.1667, 0.1869], ["C", 0.5, 0.5, 0.1869], ["C", 0.6667, 0.8333, 0.1869], ["C", 0.5, 1.0, 0.1869], ["C", 0.6667, 0.3333, 0.1869], ["C", 0.8333, 0.6667, 0.1869], ["C", 0.8333, 0.1667, 0.1869], ["Si", 1.0, 0.5, 0.2302], ["Si", 0.1667, 0.8333, 0.2302], ["Si", 0.0, 0.0, 0.2302], ["Si", 0.1667, 0.3333, 0.2302], ["Si", 0.3333, 0.6667, 0.2302], ["Si", 0.3333, 0.1667, 0.2302], ["Si", 0.5, 0.5, 0.2302], ["Si", 0.6667, 0.8333, 0.2302], ["Si", 0.5, 1.0, 0.2302], ["Si", 0.6667, 0.3333, 0.2302], ["Si", 0.8333, 0.6667, 0.2302], ["Si", 0.8333, 0.1667, 0.2302], ["C", 0.1667, 0.6667, 0.2446], ["C", 0.3333, 0.0, 0.2446], ["C", 0.1667, 0.1667, 0.2446], ["C", 0.3333, 0.5, 0.2446], ["C", 0.5, 0.8333, 0.2446], ["C", 0.5, 0.3333, 0.2446], ["C", 0.6667, 0.6667, 0.2446], ["C", 0.8333, 0.0, 0.2446], ["C", 0.6667, 0.1667, 0.2446], ["C", 0.8333, 0.5, 0.2446], ["C", 0.0, 0.8333, 0.2446], ["C", 0.0, 0.3333, 0.2446], ["H", 0.1667, 0.6667, 0.2691], ["H", 0.3333, 0.0, 0.2691], ["H", 0.1667, 0.1667, 0.2691], ["H", 0.3333, 0.5, 0.2691], ["H", 0.5, 0.8333, 0.2691], ["H", 0.5, 0.3333, 0.2691], ["H", 0.6667, 0.6667, 0.2691], ["H", 0.8333, 0.0, 0.2691], ["H", 0.6667, 0.1667, 0.2691], ["H", 0.8333, 0.5, 0.2691], ["H", 0.0, 0.8333, 0.2691], ["H", 0.0, 0.3333, 0.2691], ["O", 0.5941, 0.4553, 0.7673], ["Hf", 0.769, 0.9632, 0.8726], ["O", 0.8533, 0.861, 0.9008], ["O", 0.6784, 0.3335, 0.9605], ["O", 0.7853, 0.6426, 0.836], ["N", 0.6666, 0.8309, 0.6649], ["Hf", 0.6174, 0.6415, 0.7518], ["O", 0.1504, 0.2922, 0.8398], ["O", 0.478, 0.4649, 0.8381], ["N", 0.9598, 0.1614, 0.9036], ["Hf", 0.2446, 0.8416, 0.8143], ["O", 0.8339, 0.6613, 0.6631], ["N", 0.6442, 0.3283, 0.6664], ["Hf", 0.904, 0.55, 0.8234], ["O", 0.1915, 0.4348, 0.7754], ["O", 0.1625, 0.3393, 0.9631], ["N", 0.7212, 0.8759, 0.7271], ["O", 0.9893, 0.8544, 0.7187], ["O", 0.5097, 0.1591, 0.7803], ["Hf", 0.019, 0.7503, 0.7542], ["Ti", 0.65, 0.1715, 0.6917], ["O", 0.605, 0.3071, 0.7211], ["Ti", 0.5122, 0.8158, 0.8093], ["Hf", 0.7986, 0.4951, 0.694], ["Hf", 0.1944, 0.2304, 0.7523], ["N", 0.9897, 0.5099, 0.6695], ["O", 0.7802, 0.1972, 0.7704], ["Hf", 0.0164, 0.3412, 0.9362], ["O", 0.6947, 0.5377, 0.8964], ["O", 0.1935, 0.8544, 0.962], ["O", 0.1671, 0.5064, 0.714], ["O", 0.2773, 0.6361, 0.8347], ["N", 0.7528, 0.3854, 0.7988], ["Hf", 0.864, 0.9975, 0.9368], ["N", 0.4682, 0.6358, 0.7857], ["N", 0.4786, 0.953, 0.8318], ["O", 0.1805, 0.9247, 0.7799], ["O", 0.3496, 0.6695, 0.9614], ["Hf", 0.8095, 0.8136, 0.6925], ["O", 0.8274, 0.3392, 0.9128], ["O", 0.4965, 0.0162, 0.9628], ["N", 0.3192, 0.1543, 0.6653], ["O", 0.329, 0.1567, 0.963], ["Hf", 0.1339, 0.1073, 0.82], ["Hf", 0.3809, 0.9985, 0.7502], ["O", 0.4464, 0.6659, 0.7233], ["Hf", 0.8277, 0.5285, 0.9271], ["O", 0.0579, 0.6492, 0.7913], ["Hf", 0.5058, 0.6676, 0.9388], ["Hf", 0.5284, 0.3375, 0.8076], ["O", 0.8209, 0.3041, 0.7143], ["O", 0.8309, 0.6533, 0.9616], ["O", 0.6892, 0.6029, 0.7108], ["Ti", 0.1719, 0.6814, 0.6878], ["Hf", 0.8061, 0.8246, 0.8147], ["O", 0.5048, 0.5152, 0.9624], ["Hf", 0.4422, 0.3027, 0.6965], ["Hf", 0.6624, 0.1562, 0.9331], ["N", 0.2406, 0.0153, 0.8415], ["Hf", 0.2915, 0.6335, 0.7544], ["N", 0.2046, 0.7736, 0.7274], ["Hf", 0.6667, 0.1529, 0.815], ["Hf", 0.5393, 0.8513, 0.6963], ["O", 0.3436, 0.3927, 0.7211], ["Hf", 0.0414, 0.8728, 0.8781], ["Ti", 0.3086, 0.0147, 0.9382], ["O", 0.9951, 0.9814, 0.6653], ["O", 0.9914, 0.4943, 0.961], ["O", 0.8221, 0.7401, 0.7731], ["N", 0.2878, 0.1206, 0.7282], ["O", 0.9751, 0.459, 0.852], ["O", 0.702, 0.938, 0.794], ["O", 0.8782, 0.5358, 0.7396], ["N", 0.3422, 0.6819, 0.6678], ["N", 0.1734, 0.8303, 0.6649], ["Hf", 0.167, 0.985, 0.6908], ["O", 0.0739, 0.7371, 0.8465], ["O", 0.0037, 0.6734, 0.902], ["Ti", 0.6072, 0.5974, 0.8672], ["O", 0.3108, 0.8395, 0.8852], ["O", 0.3104, 0.2761, 0.7939], ["N", 0.8356, 0.1597, 0.9603], ["O", 0.5291, 0.0049, 0.663], ["Ti", 0.7339, 0.3436, 0.7566], ["Hf", 0.8415, 0.0538, 0.756], ["N", 0.5721, 0.2359, 0.8428], ["N", 0.3766, 0.8281, 0.7788], ["O", 0.0065, 0.9995, 0.9641], ["O", 0.8263, 0.178, 0.665], ["O", 0.6752, 0.8314, 0.9623], ["N", 0.9519, 0.9638, 0.8456], ["O", 0.0126, 0.1951, 0.7267], ["O", 0.1876, 0.0049, 0.9071], ["O", 0.6667, 0.9782, 0.9106], ["O", 0.8088, 0.1433, 0.847], ["Hf", 0.0004, 0.3249, 0.6932], ["O", 0.1325, 0.4625, 0.8986], ["Ti", 0.3218, 0.5034, 0.6878], ["Hf", 0.0019, 0.2938, 0.8672], ["Hf", 0.16, 0.6453, 0.8771], ["N", 0.5454, 0.0273, 0.7205], ["N", 0.0158, 0.0716, 0.7799], ["O", 0.479, 0.1175, 0.9108], ["O", 0.4918, 0.6201, 0.8951], ["Hf", 0.4188, 0.0552, 0.8661], ["Hf", 0.3095, 0.4799, 0.8147], ["N", 0.1705, 0.3517, 0.6658], ["O", 0.4699, 0.4791, 0.665], ["N", 0.6412, 0.7832, 0.8452]]}, "definitions": "The barrier for holes is the channel's valence edge less the insulator's, and that for electrons is the insulator's conduction edge less the channel's. By our own rule, the glass's valence edge passes over one filled level for every 20 anions, which in oxides usually puts it 0.2 to 0.7 eV under the highest, and with nitrogen can put it further. Its conduction edge passes over up to as many empty levels that are spread over fewer than ten atoms.", "run_times": ["r²SCAN and HSE06 on the channel's crystal (8 atoms): 8 s on 16 vCPUs (Intel Xeon).", "melt, quench and vibrations of the glass with PET-MAD, 6 runs (104 atoms): 1,511 to 1,883 s each on 4 vCPUs (AMD EPYC).", "r²SCAN relaxation of the glass in the DFT code, 6 runs (104 atoms): 272 to 624 s each on 16 vCPUs (AMD EPYC, Intel Xeon).", "levels of the glass in the DFT code, once with HSE06 and twice with dielectric-dependent PBE0, 6 runs (104 atoms): 432 to 703 s each on 16 vCPUs (AMD EPYC, Intel Xeon).", "melt and quench of the insulator on the channel with PET-MAD, 10 runs (277 atoms): 632 to 1,526 s each on 16 vCPUs (AMD EPYC, Intel Xeon).", "r²SCAN relaxation of the stack in the DFT code, 10 runs (373 atoms): 254 to 580 s each on 16 vCPUs (AMD EPYC, Intel Xeon)."]}